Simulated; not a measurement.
{"formula": "MgAl4S7", "space_group": "Pmn2_1", "property": "electric field gradients and quadrupole couplings", "method": {"name": "r²SCAN", "program": "dft", "known_error": "In our tests on 74 crystals, 83 quadrupole couplings of various elements lay typically 10% from the measured ones, and within 25% four times in five, though small ones can be far off."}, "notes": ["The gradients are for atoms at rest. Vzz is the tensor's principal value of largest size. A coupling is the size of eQVzz/h, for the isotope's tabulated quadrupole moment Q (Stone, IAEA, INDC(NDS)-0833, 2021). A site's number counts its element's sites in the structure's order.", "The remaining notes are on the crystal's structure and ground state.", "The gap in r²SCAN is typically 20 to 30% too narrow, by our tests."], "caution": "Some of these results are doubtful; see the notes after them.", "structure": {"cell": {"a": 15.02, "b": 6.208, "c": 6.127}, "sites": [["Mg", "2a", 0, 0.0545, 0], ["Al", "4b", 0.1195, 0.6416, 0.1253], ["Al", "4b", 0.2465, 0.8507, 0.637], ["S", "2a", 0, 0.7845, 0.2869], ["S", "4b", 0.1146, 0.7602, 0.7809], ["S", "4b", 0.1187, 0.2899, 0.2061], ["S", "4b", 0.2436, 0.8026, 0.2633]], "relaxed_in": "r²SCAN", "starting_structure": "a guess, made by putting other elements into another crystal's structure, and relaxing or resizing it with learned potentials"}, "values": {"sites": {"Mg": {"Vzz_1e21_V_per_m2": -0.58, "asymmetry": 0.56, "isotope": "25Mg", "quadrupole_coupling_size_MHz": 2.79, "highest_NQR_line_MHz": 0.793}, "Al1": {"Vzz_1e21_V_per_m2": 1.25, "asymmetry": 0.83, "Vzz_axis": "at 60° to its shortest bond (to S)", "isotope": "27Al", "quadrupole_coupling_size_MHz": 4.45, "highest_NQR_line_MHz": 1.21}, "Al2": {"Vzz_1e21_V_per_m2": -2.34, "asymmetry": 0.5, "Vzz_axis": "at 24° to its shortest bond (to S)", "isotope": "27Al", "quadrupole_coupling_size_MHz": 8.31, "highest_NQR_line_MHz": 2.38}, "S1": {"Vzz_1e21_V_per_m2": 4.95, "asymmetry": 0.76, "isotope": "33S", "quadrupole_coupling_size_MHz": 8.3, "highest_NQR_line_MHz": 4.54}, "S2": {"Vzz_1e21_V_per_m2": -6.76, "asymmetry": 0.94, "isotope": "33S", "quadrupole_coupling_size_MHz": 11.3, "highest_NQR_line_MHz": 6.45}, "S3": {"Vzz_1e21_V_per_m2": -7.14, "asymmetry": 0.36, "isotope": "33S", "quadrupole_coupling_size_MHz": 12.0, "highest_NQR_line_MHz": 6.12}, "S4": {"Vzz_1e21_V_per_m2": -7.66, "asymmetry": 0.09, "isotope": "33S", "quadrupole_coupling_size_MHz": 12.9, "highest_NQR_line_MHz": 6.43}}}, "ground_state": {"method": "r²SCAN", "program": "dft", "energy_above_hull_meV_per_atom": 83, "magnetic_order": "none"}, "notes_on_the_results": {"notes": ["By Löwdin's projections, Al1's p orbital along the axis of Vzz holds 0.52 electrons, and the two across it 0.55 each on average; Al2's p orbital along the axis of Vzz holds 0.57 electrons, and the two across it 0.49 each on average. These counts move charge from anions to cations, so they compare only between sites with like neighbours, and to about 0.03 electron. In our tests an imbalance of under 0.2 electron followed the gradient poorly.", "Where the asymmetry is near 1, Vzz's sign and axis say little."]}, "run_times": {"this_property": ["r²SCAN single point with electric field gradients (24 atoms, 72 k-points): 14 s on 16 vCPUs (AMD EPYC).", "r²SCAN single point (24 atoms, 72 k-points): 17 s on 16 vCPUs (AMD EPYC).", "Together these used 8.3 vCPU-minutes."]}}